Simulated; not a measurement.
{"formula": "ScIr3B4", "space_group": "P6_3/m", "property": "electric field gradients and quadrupole couplings", "method": {"name": "r²SCAN", "program": "dft", "known_error": "These runs use's own PAW data, which differ from the ground state's."}, "notes": ["The gradients are for atoms at rest. Vzz is the tensor's principal value of largest size. A coupling is the size of eQVzz/h, for the isotope's tabulated quadrupole moment Q (Stone, IAEA, INDC(NDS)-0833, 2021). A site's number counts its element's sites in the structure's order.", "Spin–orbit coupling is left out, which can move the gradients at and beside Ir. In our tests it moved some heavy elements' by next to nothing, and Bi's in Bi₂Se₃ by over half."], "caution": "Some of these results are doubtful; see the notes after them.", "structure": {"cell": {"a": 7.58, "c": 3.457}, "sites": [["Sc", "2c", "1/3", "2/3", 0.25], ["Ir", "6h", 0.3295, 0.0766, 0.25], ["B", "2b", 0, 0, 0], ["B", "6h", 0.4516, 0.4014, 0.25]], "relaxed_in": "r²SCAN", "starting_structure": "a measured one from the Crystallography Open Database"}, "values": {"sites": {"Sc": {"Vzz_1e21_V_per_m2": -0.03}, "Ir": {"Vzz_1e21_V_per_m2": 16.1, "asymmetry": 0.67, "Vzz_axis": "along c", "isotope": "191Ir", "quadrupole_coupling_size_MHz": 318, "highest_NQR_line_MHz": 171}, "B1": {"Vzz_1e21_V_per_m2": -1.39, "asymmetry": 0.0, "isotope": "11B", "quadrupole_coupling_size_MHz": 1.36, "highest_NQR_line_MHz": 0.682}, "B2": {"Vzz_1e21_V_per_m2": -0.75, "asymmetry": 0.31, "isotope": "11B", "quadrupole_coupling_size_MHz": 0.739, "highest_NQR_line_MHz": 0.375}}}, "ground_state": {"method": "r²SCAN", "program": "dft", "energy_above_hull_meV_per_atom": 0, "magnetic_order": "none"}, "notes_on_the_results": {"notes": ["By Löwdin's projections in the DFT code, Ir's d orbitals hold 7.81 electrons, and dxy + dx²−y² − (dxz + dyz)/2 − dz² is −0.07, with z along the axis of Vzz. These counts move charge from anions to cations, so they compare only between sites with like neighbours, and to about 0.03 electron. A positive imbalance makes Vzz more positive, but uneven p orbitals, which aren't counted, often outweigh it.", "The gradient at Ir is less sure than the known error says.", "At Sc, B1 and B2, a coarser mesh of k-points may change the gradient by up to a quarter, or by 0.04 × 10²¹ V/m² where it is small.", "At Sc the asymmetry comes out as 0.00, and 45Sc's coupling and highest NQR line as 0.161 and 0.034 MHz. Only Vzz is given as a value, and it shows only that the gradient is near zero, since in a metal so small a one may be mostly the k-mesh's noise."]}, "run_times": {"this_property": ["r²SCAN single point with electric field gradients (16 atoms, 1,350 k-points): 47 s on 4 vCPUs (Intel Xeon).", "r²SCAN single point with electric field gradients on a coarser k-mesh as a check (16 atoms, 686 k-points): 22 s on 4 vCPUs (Intel Xeon).", "r²SCAN single point (16 atoms, 686 k-points): 7 s on 16 vCPUs (AMD EPYC).", "Together these used 6.5 vCPU-minutes."]}}